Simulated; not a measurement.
{"formula": "SrCaZn2Si2", "space_group": "P-3m1", "property": "electric field gradients and quadrupole couplings", "method": {"name": "r²SCAN", "program": "dft", "known_error": "In our tests on 74 crystals, 83 quadrupole couplings of various elements lay typically 10% from the measured ones, and within 25% four times in five, though small ones can be far off."}, "notes": ["The gradients are for atoms at rest. Vzz is the tensor's principal value of largest size. A coupling is the size of eQVzz/h, for the isotope's tabulated quadrupole moment Q (Stone, IAEA, INDC(NDS)-0833, 2021)."], "caution": "Some of these results are doubtful; see the notes after them.", "values": {"sites": {"Sr": {"Vzz_1e21_V_per_m2": -1.46, "asymmetry": 0.0, "isotope": "87Sr", "quadrupole_coupling_size_MHz": 10.8, "highest_NQR_line_MHz": 1.79}, "Ca": {"Vzz_1e21_V_per_m2": -0.17, "asymmetry": 0.0, "isotope": "43Ca", "quadrupole_coupling_size_MHz": 0.171, "highest_NQR_line_MHz": 0.037}, "Zn": {"Vzz_1e21_V_per_m2": 12.1, "asymmetry": 0.0, "Vzz_axis": "along c", "isotope": "67Zn", "quadrupole_coupling_size_MHz": 35.6, "highest_NQR_line_MHz": 10.7}, "Si": {"Vzz_1e21_V_per_m2": -0.26, "asymmetry": 0.0}}}, "structure": {"cell": {"a": 4.235, "c": 8.647}, "sites": [["Sr", "1a", 0, 0, 0], ["Ca", "1b", 0, 0, 0.5], ["Zn", "2d", "1/3", "2/3", 0.2663], ["Si", "2d", "1/3", "2/3", 0.7383]], "relaxed_in": "r²SCAN", "starting_structure": "a calculated one from the Open Quantum Materials Database"}, "ground_state": {"method": "r²SCAN", "program": "dft", "energy_above_hull_meV_per_atom": 0, "magnetic_order": "none"}, "notes_on_the_results": {"notes": ["At Sr, Ca and Si, a coarser mesh of k-points may change the gradient by up to a quarter, or by 0.04 × 10²¹ V/m² where it is small."]}, "run_times": {"this_property": ["r²SCAN single point with electric field gradients (6 atoms, 3,630 k-points): 9 s on 16 vCPUs (AMD EPYC).", "r²SCAN single point with electric field gradients (6 atoms, 1,800 k-points): 17 s on 4 vCPUs (AMD EPYC).", "Together these used 3.5 vCPU-minutes."]}}